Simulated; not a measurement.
{"formula": "CaO", "space_group": "Fm-3m", "property": "the elastic constants, and the bulk, shear and Young's moduli", "method": {"name": "small strains, starting from the crystal as relaxed in RPBE", "program": "our DFT code", "run_in": "RPBE", "as_run": ["Our DFT code strained the relaxed crystal, in RPBE."], "in_general": "The cell is strained slightly along each independent direction, its atoms are relaxed, and the elastic constants are read from the stresses, in the ground state's own method and magnetic order. The moduli are Hill's means for a dense polycrystal at 0 K. They say how a perfect crystal gives at first, and nothing of when it yields or breaks. Our DFT code, VASP or ABINIT gives the forces and stresses, and our own scripts fit the constants to them. Outside our DFT code they also relax the atoms, and they correct VASP's stress for its cutoff."}, "notes": ["Our DFT code strained the relaxed crystal, in RPBE."], "values": {"bulk_modulus_in_GPa": 95, "shear_modulus_in_GPa": 68, "Young's_modulus_in_GPa": 165}, "structure": {"cell": {"a": 4.889}, "sites": [["Ca", "4a", 0, 0, 0], ["O", "4b", 0.5, 0.5, 0.5]], "relaxed_in": "RPBE", "starting_structure": "a measured one from the Crystallography Open Database"}, "notes_on_the_results": {"notes": ["Elastic constants in GPa (atoms relaxed under strains of about 1%): C₁₁ = 175, C₁₂ = 54.8, C₄₄ = 73.6.", "A polycrystal, by Hill's mean: bulk modulus 94.9 GPa, shear modulus 67.9 GPa, Young's modulus 165 GPa, Poisson's ratio 0.21."]}, "run_times": {"this_calculation": ["Our DFT code, RPBE relaxation in a fixed cell for the elastic constants, 2 runs (2 atoms, 9×9×9 k-mesh, 1 step): 1 to 4 s each on 4 vCPUs (Intel Xeon)."]}}